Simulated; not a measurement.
{"property": "hyperfine couplings of a paramagnetic defect, as ESR and ENDOR would see them", "host": "monoclinic HfO₂", "formula": "HfO2", "defect": "Ca on a site of Hf next to an interstitial Cu", "symbol": "Ca_Hf–Cu_i", "charge": 2, "spin_S": "1/2", "method": "Every coupling is calculated by DFT, and not measured, in the plane-wave PAW program VASP 6.6.1 (a patched build), with the tensors as in Szász, Hornos, Marsman and Gali (Phys. Rev. B 88, 075202). Each is under its method's name: the screened hybrid HSE06; DD-PBE0, an unscreened hybrid with a share of 1/ε∞ = 0.22 of exact exchange (with ε∞ from r²SCAN in our DFT code); the meta-GGA r²SCAN; or the GGA PBEsol. With less exact exchange a trapped carrier tends to spread further. The cell has 144 sites, on r²SCAN's lattice from our DFT code, with the Γ point alone, a cutoff of 450 eV and the PAW files Ca_sv_GW, Cu_pv, Hf_sv and O. The starting structure and the spin came from an earlier search over sites, shapes and spins, in r²SCAN and HSE06 in our DFT code. HSE06 relaxed it at that spin, aiming at forces under 0.05 eV/Å. Each method was then made self-consistent at that one structure and spin, from HSE06's orbitals. The contact term includes VASP's perturbative term for the core's polarisation at Cu and O, which VASP finds with a GGA's potential in every method. It leaves out the frozen core's polarisation at Ca and Hf. No quadrupole coupling is given for Hf, as the field gradient there depends too much on the PAW file or on spin–orbit coupling. The calculation is scalar-relativistic, with no spin–orbit coupling, and so has no g shift and no orbital term. It has no vibrations either. Nuclear spins, moments and abundances are from EasySpin's table, after Stone (IAEA INDC(NDS)-0658 and 0650).", "lab_check": "For nuclei other than transition-metal guests' own, the method passed its check against 73 measured couplings of 45 centres: HSE06's median error in a coupling's size was 7%, with 65 within 30%. DD-PBE0's was 7%, r²SCAN's 10% and PBEsol's 19%. HSE06's median error in 16 measured quadrupole couplings' sizes was 8%, and 58 of 71 centres had the point group of their source's model. Signs weren't checked, and many of the measured values were read from abstracts or from others' tables. Another 8 measured centres have no finished calculation.", "known_error": "In tests in HSE06 on a few centres, the largest coupling of the atom with the most spin changed by up to 7% in a cell twice as large (5 centres, in SiC, AlN, Si₃N₄ and HfO₂), by up to 3% with a higher cutoff and finer grids (9 centres), and by under 1% when relaxed further (10). In the first two of those tests, weaker couplings changed by up to 11% and 6%. All of those were at the Γ point. For five more centres in smaller cells of InGaZnO₄, In₂O₃ and ZnO, three of them at a mean-value point, the higher cutoff and finer grids changed none by over 4%. In narrower gaps the spin reaches further, and the errors are larger: for Se⁺ in Si, in PBEsol, 512 sites on a mesh changed the nearest Si's coupling by about 20%, and a weaker one by over a factor of two. Each PAW file was tested on a few small radicals or free ions, against all-electron X2C in PySCF in the same functional, with the coupling's operator by our own code. Each isotope below has VASP's error in a for the worst test with s-like spin, and for the worst with pure p or d spin, whose a comes from polarisation alone, where there was such a test. Those errors are percentages of the all-electron HSE06 value, and a positive one lies on the side away from zero. With p or d spin, much of r²SCAN's and PBEsol's difference from HSE06 in a is this error in the core's treatment, so b and the atoms' spins compare the functionals more fairly. The field gradients weren't tested in that way. Quadrupole couplings of B, Zn, Ga, Ge and In may be somewhat off. Searching 61 defects again, with three times the random moves, found a lower state at 7 of their 183 stable charges (4%).", "definitions": "Couplings are for H = S·A·I, with the state's whole spin S, and include the sign of the isotope's magnetic moment. The isotropic part a is the contact term. The axial part b is half of the dipolar principal value of largest size, so an axial tensor has a + 2b along its axis and a − b across it. At g = 2, 28.0 MHz splits a line by 1 mT. Vzz is the electric field gradient's principal value of largest size, and η is |Vxx − Vyy|/|Vzz|. In the methods other than HSE06, b and Vzz are from the principal values whose axes lie nearest to HSE06's. An atom's spin is the net spin, in electrons, of all the space that is nearer to it than to any other atom, so a vacancy's is shared among its neighbours. The parts by angular momentum are those within its PAW sphere, which misses much of a diffuse orbital and can take in some of a neighbour's. Places are in Å from the defect's middle. They and the axes are in the Cartesian frame of the primitive cell below. A small v is a vacancy.", "structure_in_HSE06": {"in_words": "One Ca lies 0.36 Å from a 7-fold site of Hf, with 7 O at 2.18 to 2.39 Å and 1 Cu at 2.56 Å. One Cu lies between the sites, with 4 O at 1.80 to 1.83 Å, 1 Ca at 2.56 Å and 1 Hf at 2.60 Å. Those two atoms are 2.56 Å apart.", "atoms_as_element_x_y_z_spin": ["Ca -0.97 -0.08 0.82 0.01", "Cu 0.97 0.08 -0.82 0.00", "O 0.57 -1.53 -0.11 0.01", "O 1.14 0.87 0.80 0.01", "O 1.43 1.65 -1.62 0.00", "O 0.96 -0.69 -2.49 0.00", "O -2.42 -1.38 1.79 0.00", "O -1.94 1.54 1.94 0.00", "O -1.38 1.42 -0.84 0.00", "O 0.07 -0.81 2.82 0.54", "O -1.88 -1.24 -1.05 0.00", "Hf 2.91 0.32 -2.55 0.00", "O 3.33 -1.13 -1.04 0.00", "Hf -0.32 -2.35 -1.96 0.00", "O -0.27 -1.49 4.99 0.43"]}, "spin_on_all_atoms_by_element": {"HSE06": {"Ca": 0.01, "Cu": 0.0, "Hf": -0.04, "O": 1.03}, "DD-PBE0": {"Ca": 0.01, "Cu": 0.0, "Hf": -0.03, "O": 1.03}, "r²SCAN": {"Ca": 0.01, "Cu": 0.0, "Hf": -0.04, "O": 1.03}, "PBEsol": {"Ca": 0.01, "Cu": 0.0, "Hf": -0.03, "O": 1.02}}, "isotopes": {"⁴³Ca": {"I": "7/2", "γ/2π_MHz/T": -2.869, "Q_barn": -0.0408, "natural_abundance_percent": 0.135, "tests_on_radicals": {"with s-like spin": {"all_electron_a_in_HSE06_MHz": -299, "VASP's_error_percent": {"HSE06": 2, "r²SCAN": 3, "PBEsol": 3}}, "VASP's_error_in_b_in_HSE06_percent": -3}}, "⁶³Cu": {"I": "3/2", "γ/2π_MHz/T": 11.3, "Q_barn": -0.22, "natural_abundance_percent": 69.17, "tests_on_radicals": {"with pure d spin": {"all_electron_a_in_HSE06_MHz": -367, "VASP's_error_percent": {"HSE06": -21, "r²SCAN": 2}}, "with s-like spin": {"all_electron_a_in_HSE06_MHz": 5937, "VASP's_error_percent": {"HSE06": 1, "r²SCAN": 1, "PBEsol": 3}}, "VASP's_error_in_b_in_HSE06_percent": 6}}, "¹⁷O": {"I": "5/2", "γ/2π_MHz/T": -5.774, "Q_barn": -0.0256, "natural_abundance_percent": 0.038, "tests_on_radicals": {"with s-like spin": {"all_electron_a_in_HSE06_MHz": -275, "VASP's_error_percent": {"HSE06": 3, "r²SCAN": 15, "PBEsol": 6}}, "with pure p spin": {"all_electron_a_in_HSE06_MHz": -58.8, "VASP's_error_percent": {"HSE06": 5, "r²SCAN": 69, "PBEsol": 19}}, "VASP's_error_in_b_in_HSE06_percent": 2}}, "¹⁷⁷Hf": {"I": "7/2", "γ/2π_MHz/T": 1.728, "Q_barn": 3.37, "natural_abundance_percent": 18.6, "tests_on_radicals": {"with pure d spin": "none", "with s-like spin": {"all_electron_a_in_HSE06_MHz": 511, "VASP's_error_percent": {"HSE06": 10, "r²SCAN": 10, "PBEsol": 12}}, "VASP's_error_in_b_in_HSE06_percent": -7}}}, "about_the_shells": "No symmetry was imposed on the runs. The approximate point group has those of the crystal's operations that keep the nearby atoms within 0.07 Å (0.2 Å in a flexible network, if its bonds match), and the main spins and their couplings within 15%, in HSE06 or on a mesh if one was run. Spins and tensors are averaged over it, since the supercell and its k-point often have less symmetry than the defect. Where they split like nuclei by more than that, the group found is too low. A shell is the nuclei of one element that lie about as far from the defect's middle and whose principal values match within about 5% of the largest, by symmetry or by chance. Its values are their mean, and its place, neighbours and axis are those of one of them. Only the defect's own atoms, those with the most spin and the most strongly coupled are given, and none that lies nearly as close to the defect's image in the next cell. The values are for one frozen structure, whose spin can be gathered on fewer atoms than ESR finds. A real centre that hops or tunnels between like distortions shows their average, and one on another of the host's sites may differ.", "approximate_point_group": "C1", "shells": [{"nucleus": "⁴³Ca", "count": 1, "role": "the defect's own", "place_Å": "-0.97 -0.08 0.82", "from_the_nearest_atom_with_the_most_spin_Å": 2.37, "neighbours": "7 O at 2.18 to 2.39 Å and 1 Cu at 2.56 Å", "spin_on_each_atom": {"HSE06": 0.007, "DD-PBE0": 0.007, "r²SCAN": 0.006, "PBEsol": 0.007}, "spin_in_its_sphere_in_HSE06": {"s": 0.001, "p": 0.002, "d": 0.003}, "isotropic_a_MHz": {"HSE06": -2.67, "DD-PBE0": -2.6, "r²SCAN": -2.04, "PBEsol": -0.94}, "axial_b_MHz": {"HSE06": -1.41, "DD-PBE0": -1.4, "r²SCAN": -1.39, "PBEsol": -1.26}, "principal_values_in_HSE06_MHz": [-5.49, -1.28, -1.25], "axis_of_b_in_HSE06": "0.46 -0.35 0.82", "quadrupole_coupling_eQVzz/h_MHz": {"HSE06": -2.51, "DD-PBE0": -2.5, "r²SCAN": -2.44, "PBEsol": -2.26}, "η_in_HSE06": 0.44}, {"nucleus": "⁶³Cu", "count": 1, "role": "the defect's own", "place_Å": "0.97 0.08 -0.82", "from_the_nearest_atom_with_the_most_spin_Å": 3.86, "neighbours": "4 O at 1.80 to 1.83 Å, 1 Ca at 2.56 Å and 1 Hf at 2.60 Å", "spin_on_each_atom": {"HSE06": -0.001, "DD-PBE0": -0.001, "r²SCAN": 0.001, "PBEsol": 0.003}, "spin_in_its_sphere_in_HSE06": {"d": -0.001}, "isotropic_a_MHz": {"HSE06": -2.26, "DD-PBE0": -2.22, "r²SCAN": -3.25, "PBEsol": -3.39}, "core's_part_of_a_in_HSE06_MHz": 0.39, "axial_b_MHz": {"HSE06": 0.29, "DD-PBE0": 0.21, "r²SCAN": -0.51, "PBEsol": -1.42}, "principal_values_in_HSE06_MHz": [-2.73, -2.38, -1.69], "axis_of_b_in_HSE06": "0.97 -0.13 -0.23", "quadrupole_coupling_eQVzz/h_MHz": {"HSE06": 66.9, "DD-PBE0": 64.5, "r²SCAN": 49.9, "PBEsol": 46.4}, "η_in_HSE06": 0.01}, {"nucleus": "¹⁷O", "count": 1, "role": "the one with the most spin in HSE06", "place_Å": "0.07 -0.81 2.82", "neighbours": "2 Hf at 2.07 to 2.10 Å, 1 O at 2.30 Å and 1 Ca at 2.37 Å", "spin_on_each_atom": {"HSE06": 0.541, "DD-PBE0": 0.533, "r²SCAN": 0.498, "PBEsol": 0.433}, "spin_in_its_sphere_in_HSE06": {"s": 0.011, "p": 0.453}, "isotropic_a_MHz": {"HSE06": -58.9, "DD-PBE0": -55.5, "r²SCAN": -80.8, "PBEsol": -34.8}, "core's_part_of_a_in_HSE06_MHz": 73.1, "axial_b_MHz": {"HSE06": -85.3, "DD-PBE0": -84.0, "r²SCAN": -78.6, "PBEsol": -65.7}, "principal_values_in_HSE06_MHz": [-230, 27.3, 25.4], "axis_of_b_in_HSE06": "-0.05 -0.02 1.00", "quadrupole_coupling_eQVzz/h_MHz": {"HSE06": -9.41, "DD-PBE0": -9.25, "r²SCAN": -8.35, "PBEsol": -6.85}, "η_in_HSE06": 0.4}, {"nucleus": "¹⁷O", "count": 1, "place_Å": "-0.27 -1.49 4.99", "from_the_nearest_atom_with_the_most_spin_Å": 2.3, "neighbours": "3 Hf at 2.12 to 2.16 Å and 1 O at 2.30 Å", "spin_on_each_atom": {"HSE06": 0.429, "DD-PBE0": 0.429, "r²SCAN": 0.415, "PBEsol": 0.38}, "spin_in_its_sphere_in_HSE06": {"s": 0.01, "p": 0.364}, "isotropic_a_MHz": {"HSE06": -59.3, "DD-PBE0": -56.1, "r²SCAN": -76.2, "PBEsol": -36.3}, "core's_part_of_a_in_HSE06_MHz": 59.3, "axial_b_MHz": {"HSE06": -69.5, "DD-PBE0": -69.3, "r²SCAN": -66.8, "PBEsol": -58.8}, "principal_values_in_HSE06_MHz": [-198, 10.7, 9.67], "axis_of_b_in_HSE06": "-0.30 -0.48 0.82", "quadrupole_coupling_eQVzz/h_MHz": {"HSE06": -7.04, "DD-PBE0": -7.05, "r²SCAN": -6.73, "PBEsol": -5.85}, "η_in_HSE06": 0.23}, {"nucleus": "¹⁷⁷Hf", "count": 1, "place_Å": "-1.22 -2.37 3.26", "from_the_nearest_atom_with_the_most_spin_Å": 2.07, "neighbours": "7 O at 2.07 to 2.18 Å", "spin_on_each_atom": {"HSE06": -0.019, "DD-PBE0": -0.018, "r²SCAN": -0.017, "PBEsol": -0.012}, "spin_in_its_sphere_in_HSE06": {"s": -0.001, "p": -0.001, "d": -0.019}, "isotropic_a_MHz": {"HSE06": -21.9, "DD-PBE0": -21.2, "r²SCAN": -20.6, "PBEsol": -16.6}, "axial_b_MHz": {"HSE06": 0.88, "DD-PBE0": 0.84, "r²SCAN": 0.79, "PBEsol": 0.57}, "principal_values_in_HSE06_MHz": [-23.3, -22.3, -20.1], "axis_of_b_in_HSE06": "0.79 -0.60 0.15"}, {"nucleus": "¹⁷⁷Hf", "count": 1, "place_Å": "1.85 0.31 2.84", "from_the_nearest_atom_with_the_most_spin_Å": 2.1, "neighbours": "7 O at 2.04 to 2.23 Å", "spin_on_each_atom": {"HSE06": -0.006, "DD-PBE0": -0.006, "r²SCAN": -0.007, "PBEsol": -0.005}, "spin_in_its_sphere_in_HSE06": {"d": -0.007}, "isotropic_a_MHz": {"HSE06": -14.4, "DD-PBE0": -13.9, "r²SCAN": -14.4, "PBEsol": -11.5}, "axial_b_MHz": {"HSE06": -0.6, "DD-PBE0": -0.58, "r²SCAN": -0.51, "PBEsol": -0.38}, "principal_values_in_HSE06_MHz": [-15.6, -14.0, -13.5], "axis_of_b_in_HSE06": "0.80 0.59 -0.05"}, {"nucleus": "¹⁷⁷Hf", "count": 2, "place_Å": "-1.57 -0.05 5.87", "from_the_nearest_atom_with_the_most_spin_Å": 3.54, "neighbours": "7 O at 2.05 to 2.21 Å", "spin_on_each_atom": {"HSE06": -0.004, "DD-PBE0": -0.004, "r²SCAN": -0.005, "PBEsol": -0.003}, "spin_in_its_sphere_in_HSE06": {"d": -0.004}, "isotropic_a_MHz": {"HSE06": -9.73, "DD-PBE0": -9.56, "r²SCAN": -10.5, "PBEsol": -8.86}, "axial_b_MHz": {"HSE06": 0.47, "DD-PBE0": 0.47, "r²SCAN": 0.41, "PBEsol": 0.38}, "principal_values_in_HSE06_MHz": [-10.6, -9.8, -8.79]}, {"nucleus": "¹⁷O", "count": 1, "place_Å": "-0.74 -0.80 7.67", "from_the_nearest_atom_with_the_most_spin_Å": 4.91, "neighbours": "3 Hf at 2.02 to 2.11 Å", "spin_on_each_atom": {"HSE06": 0.019, "DD-PBE0": 0.02, "r²SCAN": 0.031, "PBEsol": 0.042}, "spin_in_its_sphere_in_HSE06": {"s": 0.001, "p": 0.017}, "isotropic_a_MHz": {"HSE06": -3.01, "DD-PBE0": -2.93, "r²SCAN": -5.28, "PBEsol": -2.79}, "core's_part_of_a_in_HSE06_MHz": 2.9, "axial_b_MHz": {"HSE06": -3.51, "DD-PBE0": -3.69, "r²SCAN": -5.36, "PBEsol": -6.72}, "principal_values_in_HSE06_MHz": [-10.0, 0.61, 0.39], "axis_of_b_in_HSE06": "-0.32 0.60 0.73", "quadrupole_coupling_eQVzz/h_MHz": {"HSE06": 0.57, "DD-PBE0": 0.57, "r²SCAN": 0.68, "PBEsol": 0.72}, "η_in_HSE06": 0.71}], "agreement_between_methods": {"about": "Each is against HSE06. The overlap is 1 − Σ|s − s′|/Σ(|s| + |s′|) over all atoms, and is 1 where their spins are the same. The counts and the mean are over the shells above that have a principal value of 5 MHz or more in HSE06, and the mean is of the changes' sizes, in the principal value whose axis lies nearest to that of HSE06's largest. DD-PBE0 has nearly HSE06's share of exact exchange in this host, so their agreement is little test.", "DD-PBE0": {"overlap_of_the_atoms'_spins": 0.99, "shells_with_the_same_sign_of_a": "7 of 7", "same_strongest_shell": true, "mean_change_in_the_largest_principal_value_percent": 2}, "r²SCAN": {"overlap_of_the_atoms'_spins": 0.94, "shells_with_the_same_sign_of_a": "7 of 7", "same_strongest_shell": true, "mean_change_in_the_largest_principal_value_percent": 14}, "PBEsol": {"overlap_of_the_atoms'_spins": 0.85, "shells_with_the_same_sign_of_a": "7 of 7", "same_strongest_shell": true, "mean_change_in_the_largest_principal_value_percent": 29}}, "host_crystal": {"space_group": "P2_1/c", "primitive_cell_Å": ["5.1136 0.0000 -0.0068", "0.0000 5.1816 0.0000", "-0.8647 0.0000 5.2237"], "supercell_matrix": [[-1, 2, -1], [1, 2, 1], [2, -1, -1]], "nearest_image_Å": 12.4}, "run_times": ["a rough start in PBEsol or PBEsol+U, an HSE06 relaxation, and the couplings in HSE06 and then in the three other methods, in VASP (145 atoms): 10,254 s on 16 vCPUs (AMD EPYC)."]}